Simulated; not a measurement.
{"step": "Al(N(CH3)2)2(Cp)* → Al(N(CH3)2)(Cp)* + N(CH3)2*", "abbreviations": {"Cp": "cyclopentadienyl, C5H5"}, "face": "IrAl(110)", "about": "Part of a network of reactions for the thermal atomic layer deposition of IrAl on itself. The slab was cut from the crystal at rev-vdW-DF2's lattice (a = 3.006 Å), and is 6.5 Å thick, with its lowest 50% of atoms held and Al and Ir outermost. In rev-vdW-DF2 it had the lowest surface energy, by only 1 to 3%, of 8 endings of 5 low-index faces that aren't polar, each in its smallest cell, at chemical potentials midway between those of the film's equilibria with its two neighbouring solids. In rev-vdW-DF2's tests of this slab with Cl, CO and an adatom, a finer k-mesh than the energies' moved an energy of adsorption by up to 0.04 eV (2.2%), a wider cell (where the site was the same) by 0.02 eV (1.0%), and more held layers by 0.08 eV (4.1%), where the percentages are of those energies' mean size.", "method": "Plane-wave PAW DFT in our DFT code. rev-vdW-DF2 made the structures and vibrations, from starts that learned potentials proposed, and r²SCAN+rVV10, optB88-vdW and RPBE are single points on those structures. optB88-vdW is close kin to rev-vdW-DF2, so their agreement shows little, and RPBE has no dispersion, so it binds large fragments too weakly. A star marks what is adsorbed. Each fragment is alone in its cell on a clean face, where a film that grows is crowded and rough. Energies are electronic, with no zero-point energy unless they say so. The slab is Al56Ir56, with its lowest 56 atoms held, in a cell of 1.79 nm² by 25 Å, with a dipole correction. Its k-mesh is 2×2 shifted for structures and 2×2 shifted for energies, which are extrapolated from a Gaussian smearing of 0.2 eV. Each energy had a search for lower electronic states. rev-vdW-DF2's also tested for a magnet, and the other methods have spin only where it found one. Wavenumbers are with the slab held still, so by the reduced mass the stretch of a bond to one of its atoms is too low, by up to about half where that atom is much the lighter. Reactants and products are each at their lowest found, and apart, from runs that aren't among those timed here. Free molecules and solids were relaxed in rev-vdW-DF2 too, in cells and meshes of their own, and each method has one cutoff for them and the slab. Atoms count as bonded within 1.22 times the sum of their covalent radii plus 0.1 Å, and hollows of different stacking aren't told apart.", "search": "The learned potential PET-MAD began 18 scans and 40 guesses with the bonds half made, and refined the lowest, which it also tried at 24 other places. Another learned potential climbed from 32 copies of the lowest tops. DFT tried 2 of the lowest paths, and a lower one may exist. Moves between sites and conformers are taken to be faster than the step. One calculator jumped between all these structures, which is the likely cause of any warning on its trajectory's energy.", "known_errors": ["Against 15 barriers of small molecules on Ru, Rh, Ir and NiAl, derived from measurements (three are those of functionals that match molecular beams, one of them RPBE), the mean absolute error was 0.41 eV (46% of the mean size) in rev-vdW-DF2, 0.50 (55%) in r²SCAN+rVV10, 0.35 (39%) in optB88-vdW and 0.16 (18%) in RPBE. On average rev-vdW-DF2 put the 7 from the gas 0.56 eV (77%) too low, the 5 splittings on the surface 0.29 eV (31%) too low and the 3 recombinations 0.28 eV (22%) too high. In rev-vdW-DF2, 29 differences between them of over 0.2 eV (0.87 on average) were 58% off, and 86% had the right sign. So rev-vdW-DF2 missed our pass mark (0.2 eV and 25%, with differences under 50% off and 85% right in sign). RPBE met it. Trends between faces are barely tested. No measured case had a halogen, a precursor or a large ligand, or was on Mo or a silicide.", "In all 26 whole reactions that were checked against tabulated enthalpies (of metal halides, carbonyls and RuO₄), all four methods put the way from the gaseous precursor to the film too far uphill, by a mean 1.6 to 1.9 eV a molecule (47% to 57% of the mean size). Their spread doesn't show this error, and how it's shared among the steps is unknown.", "A random 162 steps were searched again on PET-MAD alone, about three times as hard and from another seed. In rev-vdW-DF2 its top was over 0.1 eV lower (about 14% of a typical barrier) in 24, and that much higher in 11. Only 10 of the lower ones were converged saddles that lead to the products, and those were at most 0.5 eV lower.", "As a test of the program alone, VASP made r²SCAN+rVV10 single points on the same structures for 1099 steps of smaller fragments without spin. Its barriers differed from our DFT code's by a mean 0.004 eV (0.6% of their mean size), and by at most 0.03."], "outcome": "The top is a saddle that was converged on DFT's forces, with a negative curvature along its mode. DFT relaxations from its two sides gave the structures before and after it. Those could stop at 0.05 eV/Å, so either may be a shelf and no true minimum.", "top_above_the_reactants_eV": {"rev-vdW-DF2": 1.11, "r²SCAN+rVV10": 1.17, "optB88-vdW": 1.13, "RPBE": 1.09, "range": "0.08 eV, 7% of their mean size (0.06 eV without RPBE)"}, "top_above_the_free_molecule_eV": {"rev-vdW-DF2": -2.52, "r²SCAN+rVV10": -3.04, "optB88-vdW": -2.24, "RPBE": -0.19, "range": "2.85 eV, 143% of their mean size (0.80 eV without RPBE)", "signs": "agree"}, "reaction_energy_eV": {"rev-vdW-DF2": 0.05, "r²SCAN+rVV10": 0.06, "optB88-vdW": 0.09, "RPBE": -0.09, "range": "0.18 eV, of values near zero (0.04 eV without RPBE)", "signs": "differ, but only by RPBE's"}, "rates": {"about": "By transition-state theory, at kT/h over the highest in free energy of the top and the two sides, with no tunnelling, diffusion or count of equivalent paths. Where two fragments meet, a constant is per site, and is to be multiplied by both coverages. The adsorbate's atoms vibrate harmonically on a rigid slab, with imaginary modes and those under 50 cm⁻¹ raised to that, which understates the entropy of what is loosely bound.", "°C": [200, 300, 400], "forward": {"rev-vdW-DF2_zero_point_change_to_the_top_eV": -0.06, "rev-vdW-DF2_prefactor_over_the_top_at_300_°C_per_s": "1.2e+13", "log10_rate_constant_per_s": {"rev-vdW-DF2": [1.8, 3.8, 5.2], "r²SCAN+rVV10": [1.1, 3.3, 4.8], "optB88-vdW": [1.5, 3.6, 5.1], "RPBE": [2.0, 4.0, 5.4], "range": [0.9, 0.7, 0.6], "range_without_RPBE": [0.7, 0.5, 0.4]}}, "backward": {"rev-vdW-DF2_zero_point_change_to_the_top_eV": -0.02, "rev-vdW-DF2_prefactor_over_the_top_at_300_°C_per_s": "4.4e+12", "log10_rate_constant_per_s": {"rev-vdW-DF2": [1.5, 3.5, 4.9], "r²SCAN+rVV10": [1.0, 3.1, 4.5], "optB88-vdW": [1.7, 3.7, 5.0], "RPBE": [0.3, 2.5, 4.0], "range": [1.4, 1.2, 1.0], "range_without_RPBE": [0.7, 0.6, 0.5]}}, "from_the_gas": {"about": "Of an ideal gas that is trapped at every collision, and then either leaves or takes this step, on 15 sites a nm².", "collisions_per_site_and_s_at_10_Pa": [6000.0, 5500.0, 5000.0], "log10_chance_per_collision": {"rev-vdW-DF2": [0.0, 0.0, 0.0], "r²SCAN+rVV10": [0.0, 0.0, 0.0], "optB88-vdW": [0.0, 0.0, 0.0], "RPBE": [-6.3, -6.6, -6.8], "range": [6.3, 6.6, 6.8], "range_without_RPBE": [0.0, 0.0, 0.0]}}}, "in_rev-vdW-DF2": {"apart": {"Al(N(CH3)2)2(Cp)*": "Al to 1 Al and 2 Ir; N to 1 Ir; C to 1 Ir (×4); C to 1 Al", "Al(N(CH3)2)(Cp)*": "Al to 2 Al and 2 Ir; C to 1 Ir (×4); C to 1 Al", "N(CH3)2*": "N to 1 Al and 1 Ir"}, "along_the_path": {"before": {"eV_against_the_top_on_the_structures_mesh": -1.11, "parting_Al1–N6_Å": 1.96, "bonded": "Al to 1 Al and 2 Ir; N to 1 Ir; C to 1 Ir (×4); C to 1 Al"}, "top": {"eV_against_the_top_on_the_structures_mesh": 0.0, "parting_Al1–N6_Å": 2.47, "bonded": "Al to 1 Al and 2 Ir; N to 1 Al and 1 Ir; C to 1 Ir (×4); C to 1 Al"}, "after": {"eV_against_the_top_on_the_structures_mesh": -0.59, "parting_Al1–N6_Å": 3.42, "bonded": "Al to 1 Al and 2 Ir; N to 1 Al and 1 Ir; C to 1 Ir (×4); C to 1 Al"}}, "at_the_top": {"bonds_to_the_slab_Å": {"Al1–Ir(s)": [2.5, 2.69], "Al1–Al(s)": [2.61], "N6–Ir(s)": [2.29], "N6–Al(s)": [2.41], "C20–Ir(s)": [2.22], "C22–Ir(s)": [2.22], "C24–Ir(s)": [2.21], "C26–Al(s)": [2.28], "C28–Ir(s)": [2.23]}, "own_bonds_Å": {"Al1–N6": 2.47, "C2–N6": 1.48, "N6–C7": 1.48, "Al1–N15": 1.82, "C11–N15": 1.45, "N15–C16": 1.45, "C20–C22": 1.5, "C22–C24": 1.45, "Al1–C26": 2.19, "C24–C26": 1.52, "C20–C28": 1.45, "C26–C28": 1.52}, "bader_charge_e": -0.27, "bader_charges_e": {"Al1": 2.2, "C2": 0.29, "N6": -1.22, "C7": 0.31, "C11": 0.36, "N15": -1.38, "C16": 0.35, "C20": -0.15, "C22": -0.15, "C24": -0.13, "C26": -0.7, "C28": -0.13}, "work_function_eV": {"clean": 5.18, "with_it": 4.39}, "d_band_centre_of_the_bonded_atoms_when_clean_eV": -1.7, "largest_move_of_a_slab_atom_Å": 0.17, "wavenumbers_cm-1": "294i 65 74 88 97 112 137 156 162 167 190 194 213 234 244 247 252 273 283 295 312 324 381 392 412 472 546 585 616 737 749 852 856 862 868 912 926 957 959 968 1000 1002 1025 1033 1051 1062 1078 1085 1097 1120 1135 1149 1174 1211 1243 1252 1297 1322 1377 1386 1393 1407 1413 1417 1418 1423 1426 1444 1448 1468 2824 2830 2865 2871 2876 2883 2912 2917 2930 2967 2968 2985 3016 3049 3054 3062 3070", "structure_Å": "Al1 0.00 0.00 1.90; C2 0.17 -2.90 2.66; H3 0.22 -2.48 3.68; H4 1.15 -2.73 2.19; H5 0.04 -4.00 2.74; N6 -0.95 -2.28 1.91; C7 -2.15 -2.38 2.79; H8 -1.98 -1.83 3.73; H9 -3.04 -1.99 2.28; H10 -2.35 -3.43 3.05; C11 0.10 -0.03 4.83; H12 -0.98 0.17 4.73; H13 0.52 0.74 5.51; H14 0.19 -1.00 5.36; N15 0.78 -0.03 3.55; C16 2.19 -0.30 3.73; H17 2.65 0.45 4.41; H18 2.72 -0.23 2.76; H19 2.38 -1.30 4.16; C20 -2.11 3.96 1.93; H21 -2.12 4.93 2.43; C22 -3.35 3.10 1.92; H23 -4.26 3.45 2.41; C24 -2.93 1.72 1.95; H25 -3.57 0.96 2.42; C26 -1.43 1.64 2.18; H27 -1.27 1.40 3.25; C28 -0.97 3.07 1.98; H29 -0.04 3.39 2.46; Al(s) -1.13 1.31 -0.05; Ir(s) 1.33 0.42 -0.18; Ir(s) -1.20 -1.28 -0.13; Al(s) -1.14 -3.88 0.12; Ir(s) -1.18 3.90 -0.08; Ir(s) -3.58 2.22 -0.10"}}, "notes": ["Whatever has over nine atoms other than H is in a wider cell than the rest. Each energy is taken against its own cell's clean slab.", "No barrier was sought between the gas and its adsorbed state."], "doubts": ["Some of these results are doubtful; see the notes after them."], "notes_on_the_results": {"doubts": ["Al(N(CH3)2)2(Cp)* has a ring that lies on the slab, and holds its Al by only one carbon, so it's well on the way to splitting.", "Al(N(CH3)2)(Cp)* has a ring that lies on the slab, and holds its Al by only one carbon, so it's well on the way to splitting."]}, "run_times": ["a search for a fragment's poses with the learned potential PET-MAD (141 atoms): 2,745 s on 16 vCPUs (Intel Xeon).", "a search for a step's saddles with the learned potential PET-MAD (141 atoms): 2,159 s on 16 vCPUs (Intel Xeon).", "rev-vdW-DF2 search for a saddle and its ends in our DFT code, with the learned potential PET-MAD choosing the steps (141 atoms): 1,089 s on 16 vCPUs (AMD EPYC).", "rev-vdW-DF2 relaxation of a slab in our DFT code (112 atoms): 81 s on 16 vCPUs (AMD EPYC).", "rev-vdW-DF2 single point on a slab in our DFT code, with a search for lower electronic states, 3 runs (112 to 141 atoms): 57 to 543 s each on 16 vCPUs (AMD EPYC, Intel Xeon).", "r²SCAN+rVV10 single point on a slab in our DFT code, with a search for lower electronic states, 2 runs (112 to 141 atoms): 245 to 311 s each on 16 vCPUs (AMD EPYC).", "optB88-vdW single point on a slab in our DFT code, with a search for lower electronic states, 2 runs (112 to 141 atoms): 75 to 90 s each on 16 vCPUs (AMD EPYC, Intel Xeon).", "RPBE single point on a slab in our DFT code, with a search for lower electronic states, 2 runs (112 to 141 atoms): 50 to 120 s each on 16 vCPUs (AMD EPYC, Intel Xeon).", "searches for saddles and their ends with a learned potential, and not DFT (141 atoms): 10 s on one shared H100.", "rev-vdW-DF2 force constants of an adsorbate by finite differences in our DFT code, 5 runs (141 atoms): 679 to 3,946 s each on 16 vCPUs (AMD EPYC, Intel Xeon)."]}